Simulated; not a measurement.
{"step": "AlClF* → AlCl* + F*", "face": "IrAl(110)", "about": "Part of a network of reactions for the thermal atomic layer deposition of IrAl on itself. The slab was cut from the crystal at rev-vdW-DF2's lattice (a = 3.006 Å), and is 6.5 Å thick, with its lowest 50% of atoms held and Al and Ir outermost. In rev-vdW-DF2 it had the lowest surface energy, by only 1 to 3%, of 8 endings of 5 low-index faces that aren't polar, each in its smallest cell, at chemical potentials midway between those of the film's equilibria with its two neighbouring solids. In rev-vdW-DF2's tests of this slab with Cl, CO and an adatom, a finer k-mesh than the energies' moved an energy of adsorption by up to 0.04 eV (2.2%), a wider cell (where the site was the same) by 0.02 eV (1.0%), and more held layers by 0.08 eV (4.1%), where the percentages are of those energies' mean size.", "method": "Plane-wave PAW DFT in our DFT code. rev-vdW-DF2 made the structures and vibrations, from starts that learned potentials proposed, and r²SCAN+rVV10, optB88-vdW and RPBE are single points on those structures. optB88-vdW is close kin to rev-vdW-DF2, so their agreement shows little, and RPBE has no dispersion, so it binds large fragments too weakly. A star marks what is adsorbed. Each fragment is alone in its cell on a clean face, where a film that grows is crowded and rough. Energies are electronic, with no zero-point energy unless they say so. The slab is Al32Ir32, with its lowest 32 atoms held, in a cell of 1.02 nm² by 22.5 Å, with a dipole correction. Its k-mesh is 2×2 shifted for structures and 3×3 for energies, which are extrapolated from a Gaussian smearing of 0.2 eV. Each energy had a search for lower electronic states. rev-vdW-DF2's also tested for a magnet, and the other methods have spin only where it found one. Wavenumbers are with the slab held still, so by the reduced mass the stretch of a bond to one of its atoms is too low, by up to about half where that atom is much the lighter. Reactants and products are each at their lowest found, and apart, from runs that aren't among those timed here. Atoms count as bonded within 1.22 times the sum of their covalent radii plus 0.1 Å, and hollows of different stacking aren't told apart.", "search": "The learned potential PET-MAD began 18 scans and 40 guesses with the bonds half made, and refined the lowest, which it also tried at 24 other places. Another learned potential climbed from 32 copies of the lowest tops. DFT tried 2 of the lowest paths, and a lower one may exist. Moves between sites and conformers are taken to be faster than the step. One calculator jumped between all these structures, which is the likely cause of any warning on its trajectory's energy.", "known_errors": ["Against 15 barriers of small molecules on Ru, Rh, Ir and NiAl, derived from measurements (three are those of functionals that match molecular beams, one of them RPBE), the mean absolute error was 0.41 eV (46% of the mean size) in rev-vdW-DF2, 0.50 (55%) in r²SCAN+rVV10, 0.35 (39%) in optB88-vdW and 0.16 (18%) in RPBE. On average rev-vdW-DF2 put the 7 from the gas 0.56 eV (77%) too low, the 5 splittings on the surface 0.29 eV (31%) too low and the 3 recombinations 0.28 eV (22%) too high. In rev-vdW-DF2, 29 differences between them of over 0.2 eV (0.87 on average) were 58% off, and 86% had the right sign. So rev-vdW-DF2 missed our pass mark (0.2 eV and 25%, with differences under 50% off and 85% right in sign). RPBE met it. Trends between faces are barely tested. No measured case had a halogen, a precursor or a large ligand, or was on Mo or a silicide.", "In all 26 whole reactions that were checked against tabulated enthalpies (of metal halides, carbonyls and RuO₄), all four methods put the way from the gaseous precursor to the film too far uphill, by a mean 1.6 to 1.9 eV a molecule (47% to 57% of the mean size). Their spread doesn't show this error, and how it's shared among the steps is unknown.", "A random 162 steps were searched again on PET-MAD alone, about three times as hard and from another seed. In rev-vdW-DF2 its top was over 0.1 eV lower (about 14% of a typical barrier) in 24, and that much higher in 11. Only 10 of the lower ones were converged saddles that lead to the products, and those were at most 0.5 eV lower.", "As a test of the program alone, VASP made r²SCAN+rVV10 single points on the same structures for 1099 steps of smaller fragments without spin. Its barriers differed from our DFT code's by a mean 0.004 eV (0.6% of their mean size), and by at most 0.03."], "outcome": "The top is a saddle that was converged on DFT's forces, with a negative curvature along its mode. DFT relaxations from its two sides gave the structures before and after it. Those could stop at 0.05 eV/Å, so either may be a shelf and no true minimum.", "top_above_the_reactants_eV": {"rev-vdW-DF2": 1.01, "r²SCAN+rVV10": 1.02, "optB88-vdW": 1.04, "RPBE": 1.06, "range": "0.05 eV, 5% of their mean size (0.03 eV without RPBE)"}, "reaction_energy_eV": {"rev-vdW-DF2": 0.83, "r²SCAN+rVV10": 0.92, "optB88-vdW": 0.81, "RPBE": 0.71, "range": "0.21 eV, 26% of their mean size (0.11 eV without RPBE)", "signs": "agree"}, "rates": {"about": "By transition-state theory, at kT/h over the highest in free energy of the top and the two sides, with no tunnelling, diffusion or count of equivalent paths. Where two fragments meet, a constant is per site, and is to be multiplied by both coverages. The adsorbate's atoms vibrate harmonically on a rigid slab, with imaginary modes and those under 50 cm⁻¹ raised to that, which understates the entropy of what is loosely bound.", "°C": [200, 300, 400], "forward": {"rev-vdW-DF2_zero_point_change_to_the_top_eV": -0.03, "rev-vdW-DF2_prefactor_over_the_top_at_300_°C_per_s": "6.3e+12", "log10_rate_constant_per_s": {"rev-vdW-DF2": [2.3, 4.2, 5.5], "r²SCAN+rVV10": [2.2, 4.1, 5.4], "optB88-vdW": [2.0, 3.9, 5.2], "RPBE": [1.7, 3.7, 5.1], "range": [0.6, 0.5, 0.4], "range_without_RPBE": [0.3, 0.3, 0.3]}}, "backward": {"rev-vdW-DF2_zero_point_change_to_the_top_eV": -0.02, "rev-vdW-DF2_prefactor_over_the_top_at_300_°C_per_s": "1.7e+12", "log10_rate_constant_per_s": {"rev-vdW-DF2": [10.5, 10.8, 11.0], "r²SCAN+rVV10": [11.3, 11.5, 11.6], "optB88-vdW": [9.9, 10.3, 10.6], "RPBE": [8.6, 9.2, 9.7], "range": [2.7, 2.3, 1.9], "range_without_RPBE": [1.4, 1.2, 1.0]}}}, "in_rev-vdW-DF2": {"apart": {"AlClF*": "Al to 2 Al and 2 Ir; F to 1 Al", "AlCl*": "Al to 2 Al and 2 Ir", "F*": "F to 1 Al"}, "along_the_path": {"before": {"eV_against_the_top_on_the_structures_mesh": -1.02, "parting_Al1–F3_Å": 1.81, "bonded": "Al to 2 Al and 2 Ir; F to 1 Al"}, "top": {"eV_against_the_top_on_the_structures_mesh": 0.0, "parting_Al1–F3_Å": 3.12, "bonded": "Al to 2 Al and 2 Ir; F to 2 Al"}, "after": {"eV_against_the_top_on_the_structures_mesh": -0.15, "parting_Al1–F3_Å": 3.62, "bonded": "Al to 2 Al and 2 Ir; F to 1 Al"}}, "at_the_top": {"bonds_to_the_slab_Å": {"Al1–Ir(s)": [2.45, 2.45], "Al1–Al(s)": [2.85, 2.92], "F3–Al(s)": [1.96, 2.12]}, "own_bonds_Å": {"Al1–Cl2": 2.1}, "bader_charge_e": 0.23, "bader_charges_e": {"Al1": 1.92, "Cl2": -0.8, "F3": -0.89}, "work_function_eV": {"clean": 5.22, "with_it": 5.48}, "d_band_centre_of_the_bonded_atoms_when_clean_eV": -1.69, "largest_move_of_a_slab_atom_Å": 0.21, "wavenumbers_cm-1": "29i 39 55 173 181 194 200 313 574", "structure_Å": "Al1 0.00 0.00 1.77; Cl2 -0.09 0.01 3.87; F3 1.53 -2.68 1.32; Al(s) -1.72 1.26 -0.11; Al(s) 1.89 -1.30 -0.02; Ir(s) -0.83 -1.21 -0.19; Ir(s) 0.97 1.17 -0.15; Al(s) 0.11 -3.65 0.07"}}, "run_times": ["a search for a fragment's poses with the learned potential PET-MAD (67 atoms): 245 s on 16 vCPUs (Intel Xeon).", "a search for a step's saddles with the learned potential PET-MAD (67 atoms): 228 s on 16 vCPUs (AMD EPYC).", "rev-vdW-DF2 search for a saddle and its ends in our DFT code, with the learned potential PET-MAD choosing the steps, 2 runs (67 atoms): 383 to 414 s each on 16 vCPUs (AMD EPYC, Intel Xeon).", "rev-vdW-DF2 relaxation of a slab in our DFT code (64 atoms): 18 s on 16 vCPUs (AMD EPYC).", "rev-vdW-DF2 single point on a slab in our DFT code, with a search for lower electronic states, 3 runs (64 to 67 atoms): 18 to 173 s each on 16 vCPUs (AMD EPYC).", "r²SCAN+rVV10 single point on a slab in our DFT code, with a search for lower electronic states, 2 runs (64 to 67 atoms): 67 to 458 s each on 16 vCPUs (AMD EPYC, Intel Xeon).", "optB88-vdW single point on a slab in our DFT code, with a search for lower electronic states, 2 runs (64 to 67 atoms): 24 to 31 s each on 16 vCPUs (AMD EPYC).", "RPBE single point on a slab in our DFT code, with a search for lower electronic states, 2 runs (64 to 67 atoms): 18 to 41 s each on 16 vCPUs (AMD EPYC).", "searches for saddles and their ends with a learned potential, and not DFT (67 atoms): 5 s on one shared H100.", "rev-vdW-DF2 force constants of an adsorbate by finite differences in our DFT code (67 atoms): 220 s on 16 vCPUs (AMD EPYC)."]}